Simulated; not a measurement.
{"series": "Ni(CH3CH(CH2)NC(CH3)NCH(CH3)CH3)* → Ni* + CH3CH(CH2)NC(CH3)NCH(CH3)CH3*, on the clean faces of conductors", "what_changes": "the face", "about": "These values are gathered from the members' own records, and the series may have further members that aren't given here. A pair of members is compared in the methods that have both. The methods disagree on it if two put it in opposite orders, each by more than any stated margin, and it's otherwise too close to tell if one is within that margin. Signs are counted likewise. A percentage is null where the mean size is within the margin. Agreement between methods doesn't show that they're right.", "quantities": [{"quantity": "the reaction's energy, in eV", "methods_and_checks": ["Plane-wave PAW DFT. rev-vdW-DF2 made the structures and vibrations, from starts that learned potentials proposed, and r²SCAN+rVV10, optB88-vdW and RPBE are single points on those structures. optB88-vdW is close kin to rev-vdW-DF2, so their agreement shows little, and RPBE has no dispersion, so it binds large fragments too weakly. A star marks what is adsorbed. Each fragment is alone in its cell on a clean face, where a film that grows is crowded and rough. Energies are electronic, with no zero-point energy unless they say so. Against 9 binding energies of H, O and small molecules on Ru, Rh and Ir, derived from measurements, the mean absolute error was 0.33 eV (29% of the mean size) in rev-vdW-DF2, 0.49 (43%) in r²SCAN+rVV10, 0.33 (29%) in optB88-vdW and 0.29 (25%) in RPBE. In rev-vdW-DF2, all of them were too strong. RPBE's error is mostly that of NH₃ and two alkanes, which it binds too weakly or not at all. In rev-vdW-DF2, 7 differences between them of over 0.2 eV (0.61 on average) were 25% off, and 100% had the right sign. So rev-vdW-DF2 missed our pass mark (0.2 eV and 25%, with differences under 50% off and 85% right in sign). Trends between faces are barely tested. No measured case had a halogen, a precursor or a large ligand, or was on Mo or a compound. In all 26 whole reactions that were checked against tabulated enthalpies (of metal halides, carbonyls and RuO₄), all four methods put the way from the gaseous precursor to the film too far uphill, by a mean 1.6 to 1.9 eV a molecule (47% to 57% of the mean size). Their spread doesn't show this error, and how it's shared among the steps is unknown."], "members": [{"member": "NiAl(110)", "rev-vdW-DF2": 0.2, "r²SCAN+rVV10": 0.34, "optB88-vdW": 0.17}, {"member": "NiSi(010)", "rev-vdW-DF2": -0.01, "r²SCAN+rVV10": 0.02, "optB88-vdW": -0.03}]}, {"quantity": "the barrier, as the rise from the reactants to the highest of them, the top and the products, in eV"}]}